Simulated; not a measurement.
{"formula": "SiO2", "space_group": "Fd-3m", "property": "Seebeck coefficient against doping and temperature", "of": {"carriers": "electrons"}, "method": {"name": "Boltzmann equation at a constant relaxation time, on r²SCAN's bands with spin–orbit coupling", "program": "The DFT code and BoltzTraP2 26.3.1"}, "notes": ["BoltzTraP2 interpolated the bands from 80 k-points that symmetry leaves distinct, and misses further points near the edges by about 1 meV.", "Each mass is that of one parabolic band with as many electrons and the same conductivity or Seebeck coefficient.", "While one sign of carrier conducts, the coefficient depends on how the relaxation time changes with energy, and not on its length. The second set of values has scattering in proportion to the density of states, which in doped crystals missed measurements by more, nearly always falling short, and sometimes had the wrong sign.", "The highest power factor is sought among the dopings of 10¹⁷ to 10²¹ per cm³ that give the coefficient the carriers' own sign, and leave the Fermi level within 0.5 eV of the gap.", "Doping only moves the Fermi level in the static crystal's bands, which is crude at 10²¹ per cm³. Phonon drag and polarons are left out, and whether the crystal can be so doped or so heated isn't calculated.", "The remaining notes are on the crystal's structure and ground state.", "The gap in r²SCAN is typically 20 to 30% too narrow, by our tests."], "caution": "Some of these results are doubtful; see the notes after them.", "values": {"net_doping_per_cm3": [1e+18, 1e+19, 1e+20, 1e+21], "seebeck_coefficient_microvolt_per_K": {"300 K": [-429, -236, -81, null], "600 K": [-519, -322, -143, null], "900 K": [-572, -375, -187, null]}, "seebeck_coefficient_with_scattering_by_density_of_states_microvolt_per_K": {"300 K": [-380, -193, -56, null], "600 K": [-472, -277, -107, null], "900 K": [-524, -328, -146, null]}, "conductivity_over_relaxation_time_1e18_per_ohm_m_s": {"300 K": [0.046, 0.46, 4.5, null], "600 K": [0.045, 0.45, 4.5, null], "900 K": [0.045, 0.45, 4.4, null]}, "fermi_level_above_the_conduction_band_bottom_eV": {"300 K": [-0.06, 0.0, 0.12, null], "600 K": [-0.18, -0.06, 0.11, null], "900 K": [-0.32, -0.14, 0.08, null]}, "conductivity_mass_in_electron_masses": {"300 K": [0.61, 0.61, 0.62, null], "600 K": [0.62, 0.62, 0.63, null], "900 K": [0.63, 0.63, 0.64, null]}, "seebeck_mass_in_electron_masses": {"300 K": [0.61, 0.61, 0.61, null], "600 K": [0.61, 0.61, 0.61, null], "900 K": [0.61, 0.61, 0.62, null]}, "highest_power_factor_over_relaxation_time_1e10_W_per_m_K2_s": {"300 K": 3.3, "600 K": 9.1, "900 K": 17}, "doping_at_that_power_factor_per_cm3": {"300 K": 4e+19, "600 K": 1e+20, "900 K": 2e+20}, "seebeck_coefficient_at_that_power_factor_microvolt_per_K": {"300 K": -129, "600 K": -133, "900 K": -133}, "gap_of_these_bands_eV": 6.05}, "structure": {"origin_choice": 2, "cell": {"a": 7.401}, "sites": [["Si", "8a", 0.125, 0.125, 0.125], ["O", "16c", 0, 0, 0]], "relaxed_in": "r²SCAN", "starting_structure": "a calculated one from the Materials Project"}, "ground_state": {"method": "r²SCAN", "program": "dft", "energy_above_hull_meV_per_atom": 25, "magnetic_order": "none"}, "notes_on_the_results": {"notes": ["The bands have a gap of 6.05 eV, against a gap of 6.05 eV without spin–orbit coupling.", "Within 0.3 eV of their bottom, the conduction bands have minima at Γ (one valley).", "A null Seebeck coefficient at one doping is where the Fermi level would lie over 0.5 eV beyond the gap, which wasn't calculated.", "The remaining notes are on the crystal's structure and ground state.", "The crystal lies 25 meV per atom above another structure of this formula, a measured one (COD 9005017) in space group P3_221."], "on_the_method": {"known_error": "In our only tests with gaps over 1 eV in r²SCAN, on three oxides and TiCoSb, whose gaps reach 2.2 eV, it fell short of all 14 measured coefficients, typically by a third."}}, "run_times": {"this_property": ["r²SCAN+SOC single point with band energies, 2 runs (6 atoms, 5×5×5 k-mesh): 6 s (bands at 20 k-points) and 8 s (bands at 18 k-points) on 4 vCPUs (AMD EPYC).", "r²SCAN+SOC single point with band energies (6 atoms, 5×5×5 k-mesh, bands at 70 k-points): 8 s on 16 vCPUs (AMD EPYC).", "BoltzTraP2, band interpolation and Boltzmann transport (6 atoms, 4 bands, 80 irreducible k-points): 7 s on 4 vCPUs (AMD EPYC).", "BoltzTraP2, band interpolation and search for valleys (6 atoms, 4 bands, 80 irreducible k-points): 3 s on 4 vCPUs (Intel Xeon).", "Together these used 3.7 vCPU-minutes."]}}